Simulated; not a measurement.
{"formula": "Tl2Ag2ZrSe4", "space_group": "C2/m", "property": "orbital make-up of the electronic states", "method": {"name": "r²SCAN+rVV10, with Löwdin's projections of the states", "program": "our DFT code", "known_error": "In our tests on 61 crystals, our DFT code and VASP agreed within 0.05 eV on a centre and 1 point on a share nine times in ten, but another choice of orbitals often changes a share by 10 to 60% of itself, and typically moves a centre by 0.1 eV, or by 0.3 for an early metal's d and 0.7 for a metal's p."}, "notes": ["Our DFT code projects the states on free atoms' orbitals, made orthogonal by Löwdin's method, and our own script averages over energy, so counts and shares are approximate.", "A shell's centre is the mean energy of the middle 80% of its filled states, over all its element's atoms, and its marks are the means around their 10% and 90% points. Its count includes its share of the bonds, so a formally empty shell has one too.", "Energies are from the valence-band top, and states are counted down to −12 eV, or −17 for Tl 6s, Tl 6p, Zr 4d and Se 4p. A shell may have gaps between its marks, so its centre is a mean and needn't be a level. Weight in a distant band can pull a mark far out, and the centre too.", "The shares of the highest filled and the lowest empty state are means over any states that are degenerate with them. Those within 0.3 eV can differ, since a flatter band nearby can outweigh that state.", "The rest of the states lies in shells that aren't named, such as most elements' outer s, or in no orbital, as between the atoms. Most metals' empty p shells aren't projected on, so their neighbours' counts and shares take in part of that weight.", "These states are calculated without spin–orbit coupling, which would split Se 4p and Tl 6p.", "The remaining notes are on the crystal's structure and ground state.", "r²SCAN+rVV10 puts Cu's and Ag's filled d levels too high, so such a compound's gap is typically 0.6 to 1.1 eV too narrow, and can close."], "values": {"filled_shells": {"Tl 6s": {"electrons_per_atom": 1.9, "centre_eV": -4.95, "lower_mark_eV": -6.5, "upper_mark_eV": -1.7}, "Tl 6p": {"electrons_per_atom": 1.0, "centre_eV": null, "lower_mark_eV": null, "upper_mark_eV": -1.2}, "Ag 4d": {"electrons_per_atom": 9.8, "centre_eV": -4.23, "lower_mark_eV": -5.2, "upper_mark_eV": -2.3}, "Zr 4d": {"electrons_per_atom": 2.6, "centre_eV": null, "lower_mark_eV": null, "upper_mark_eV": -1.4}, "Se 4p": {"electrons_per_atom": 4.6, "centre_eV": -2.81, "lower_mark_eV": -5.4, "upper_mark_eV": -0.8}}, "shares_within_0.3_eV_of_the_valence_band_top_percent": {"Se 4p": 75, "Ag 4d": 14, "Tl 6s": 4, "Zr 4d": 4, "Tl 6p": 2, "the rest": 2}, "shares_within_0.3_eV_of_the_conduction_band_bottom_percent": {"Zr 4d": 75, "Se 4p": 13, "Tl 6p": 1, "Ag 4d": 1, "the rest": 9}, "shares_of_the_highest_filled_state_percent": {"Se 4p": 68, "Tl 6s": 19, "Ag 4d": 10, "Tl 6p": 1, "the rest": 2}, "shares_of_the_lowest_empty_state_percent": {"Zr 4d": 80, "Se 4p": 7, "Tl 6p": 2, "Ag 4d": 1, "the rest": 10}}, "structure": {"cell": {"a": 15.23, "b": 4.007, "c": 7.853, "beta": 111.12}, "sites": [["Tl", "4i", 0.1391, 0, 0.5794], ["Ag", "4i", 0.3197, 0, 0.0308], ["Zr", "2a", 0, 0, 0], ["Se", "4i", 0.1899, 0, 0.2047], ["Se", "4i", 0.4961, 0, 0.2361]], "relaxed_in": "r²SCAN+rVV10", "starting_structure": "a calculated one from the Alexandria database"}, "ground_state": {"method": "r²SCAN+rVV10", "program": "our DFT code", "energy_above_hull_meV_per_atom": 18, "magnetic_order": "none"}, "notes_on_the_results": {"notes": ["Part of Tl 6p lies far down, among the s bands, which pull its lower mark down to −13.1 eV, and can pull its centre too, which comes out at −4.76 eV, so neither is given as a value.", "Part of Zr 4d lies far down, among the s bands, which pull its lower mark down to −9.1 eV, and can pull its centre too, which comes out at −3.27 eV, so neither is given as a value."]}, "run_times": {"this_property": ["Our DFT code, r²SCAN+rVV10 single point with density of states (9 atoms, 256 k-points, 1,800-point k-mesh for the density of states): 54 s on 16 vCPUs (Intel Xeon)."]}}